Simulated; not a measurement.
{"conductor": "Nb (bcc)", "boundary": "Σ25 (534)[11-2] symmetric tilt boundary", "disorientation_deg": 51.7, "series": ["The resistance of grain boundaries in Nb (bcc): symmetric tilt about [11-2]", "The resistance of the Σ25 (534)[11-2] symmetric tilt boundary in cubic conductors"], "method": "Landauer transmission at zero bias between two semi-infinite perfect crystals, from plane-wave PAW DFT in our DFT code, in r²SCAN, PBEsol and LAK (the meta-GGA of Lebeda, Aschebrock and Kümmel), all on one structure. The junction's potential comes from a slab of 234 atoms, with about 15 Å or more of each crystal, k-points that span 38 Å or more, a Gaussian smearing of 0.1 eV and no search for lower electronic states. Each crystal's potential comes from a bulk run of its own. The plane waves fade out smoothly around 330 eV in r²SCAN, 300 eV in PBEsol and 570 eV in LAK. The conductance per area, G, is averaged over the electrons' energies at 300 K, with the atoms at rest, and is summed over 162 inequivalent k-points in r²SCAN, which the program refined. With G₁ and G₂ the perfect crystals' ballistic conductances, the specific resistance is 1/G − (1/G₁ + 1/G₂)/2, a formula that takes the arriving electrons' directions to be randomised. 1 fΩ m² is 10⁻¹⁵ Ω m². In r²SCAN, PBEsol and LAK we left out the program's second self-consistent run, at 300 K and on refined k-points.", "structure_found_by": "The clean boundary is flat, ordered and at 0 K. 2,787 trials on interatomic potentials, ranked by the learned potential PET-MAD, proposed its forms. r²SCAN relaxed the best in a periodic bicrystal, whose boundaries are about 13 Å apart, and this is the lowest that ended soundly, or the simplest that ties with it. It was then set between two perfect crystals at r²SCAN's lattice, which were held at the offset of that bicrystal's grains, and r²SCAN relaxed the 25 Å between them again, in a slab with about 7 Å or more of each.", "tests": "On 15 ordered grain boundaries in 11 conductors, 25 Å of each crystal in the slab changed the resistance by at most 0.5%. Relaxing a region about 10 Å thicker around each of those boundaries changed its resistance by at most 2%. As a second code, SIESTA with TBtrans repeated 200 of our smaller ordered boundaries in PBEsol, on the same structures and by the same formula. Of those, 95 had a guest, and 183 were drawn at random. It gave no result on 2 more. Our DFT code's whole resistance differed from SIESTA's by a median 1.3%, and by at most 20%.", "lab_check": "This method missed its lab check. As a share of what measured polycrystals show for each boundary crossed, which is itself uncertain by up to twofold, the median resistance of clean coincidence boundaries was about 90% in Al, 20% in Cu and 20% in Ni. Against less certain measurements it was about 50% in Au and 80% in Mo. Aluminium's coherent twin resisted 9 times as much as in its one measurement, in each of two programs. Earlier studies by this method missed too, as real boundaries in bulk metals resisted more than the calculated ones.", "doubts": ["Some of these results are doubtful; see the notes after them."], "results": {"r²SCAN": {"specific_resistance_fOhm_m2": 0.596, "conductance_per_fOhm_m2": 0.8847, "perfect_crystal's_ballistic_conductance_per_fOhm_m2": 1.87, "percent_of_channels_reflected": 52.8, "program's_estimate_of_the_k_sum's_error_in_the_conductance_percent": 0.7}, "PBEsol": {"specific_resistance_fOhm_m2": 0.575, "conductance_per_fOhm_m2": 0.9055, "perfect_crystal's_ballistic_conductance_per_fOhm_m2": 1.89, "percent_of_channels_reflected": 52.1, "program's_estimate_of_the_k_sum's_error_in_the_conductance_percent": 0.7}, "LAK": {"specific_resistance_fOhm_m2": 0.62, "conductance_per_fOhm_m2": 0.8616, "perfect_crystal's_ballistic_conductance_per_fOhm_m2": 1.85, "percent_of_channels_reflected": 53.4, "program's_estimate_of_the_k_sum's_error_in_the_conductance_percent": 0.8}}, "range_across_methods_as_percent_of_their_mean": 7.5, "resistivity_that_one_such_boundary_across_a_line_every_10_nm_would_add_uOhm_cm": {"r²SCAN": 5.96, "PBEsol": 5.75, "LAK": 6.2}, "copper_calculated_likewise": {"boundary": "Σ5 (210)[001] symmetric tilt boundary", "specific_resistance_fOhm_m2": {"r²SCAN": 0.142, "PBEsol": 0.14, "LAK": 0.146}, "this_boundary's_over_that": {"r²SCAN": 4.2, "PBEsol": 4.1, "LAK": 4.2}}, "the_boundary": {"about": "In r²SCAN, for the clean boundary in the periodic bicrystal. A bond joins atoms within 3.99 Å. An atom is disturbed if its neighbours lie, as a root mean square, over a tenth of the shortest bond from their places in either grain. The grains are distorted even in their middles, so the bicrystal's two boundaries interact. ", "lattice_constants_A": [3.303, 3.303, 3.303], "energy_J_m2": 1.029, "excess_volume_A3_per_A2": 0.11, "repeat's_area_A2": 77.2, "the_boundary's_plane_is": "no mirror or glide plane", "disturbed_atoms_per_nm2": 25.9, "net_bonds_missing_per_nm2": 0.0, "shortest_distances_A": {"bicrystal": {"Nb–Nb": 2.52}, "bulk": {"Nb–Nb": 2.86}}}, "its_electrons": {"method": "r²SCAN", "percent_reflected_at_0.15_eV_below_the_Fermi_level_at_it_and_0.15_eV_above": [55, 53, 51], "least_and_most_Bader_charge_e": {"between_the_crystals": {"Nb": [-0.16, 0.13]}, "in_the_lower_crystal": {"Nb": 0.0}}}, "structure": {"repeat_in_the_plane_A": [[13.4862, -4.7681, 0.0], [2.6972, 4.7681, 0.0]], "lower_crystal": {"fills_the_heights_below_A": 0.455, "vectors_A": [[-2.6972, -4.7681, 0.0], [5.3945, -4.7681, 0.0], [-1.3486, 2.4794, 0.4672]], "atoms_A": [["Nb", 2.892, 4.654, 6.294]]}, "atoms_between_A": [["Nb", 2.895, 3.507, 0.672], ["Nb", 8.277, -1.263, 0.693], ["Nb", 12.34, -3.559, 1.134], ["Nb", 6.926, 1.222, 1.154], ["Nb", 10.985, -1.073, 1.618], ["Nb", 5.579, 3.717, 1.609], ["Nb", 9.619, 1.42, 2.102], ["Nb", 1.546, 1.434, 2.085], ["Nb", 5.557, -0.845, 2.571], ["Nb", 13.699, -0.866, 2.545], ["Nb", 4.223, 1.652, 3.041], ["Nb", 9.655, -3.169, 3.036], ["Nb", 2.892, 4.13, 3.502], ["Nb", 8.275, -0.666, 3.496], ["Nb", 12.368, -2.957, 3.958], ["Nb", 6.884, 1.848, 3.968], ["Nb", 11.021, -0.498, 4.424], ["Nb", 2.859, -0.417, 4.451], ["Nb", 9.618, 2.004, 4.859], ["Nb", 1.541, 2.051, 4.923], ["Nb", 5.518, -0.231, 5.359], ["Nb", 13.726, -0.291, 5.382], ["Nb", 4.202, 2.284, 5.882], ["Nb", 9.698, -2.607, 5.798], ["Nb", 2.872, 4.755, 6.354], ["Nb", 8.267, -0.098, 6.203], ["Nb", 6.86, 2.459, 6.764], ["Nb", 12.388, -2.401, 6.83], ["Nb", 11.06, 0.033, 7.182], ["Nb", 2.847, 0.198, 7.303], ["Nb", 6.918, -2.197, 7.529], ["Nb", 1.491, 2.676, 7.815], ["Nb", 5.51, 0.388, 8.195], ["Nb", 13.717, 0.254, 8.288], ["Nb", 9.688, -2.114, 8.575], ["Nb", 4.176, 2.871, 8.669], ["Nb", 8.299, 0.461, 8.807], ["Nb", 13.577, -4.177, 9.329], ["Nb", 6.844, 3.083, 9.657], ["Nb", 12.284, -1.846, 9.735], ["Nb", 10.971, 0.524, 9.959], ["Nb", 2.817, 0.791, 9.988], ["Nb", 6.949, -1.667, 10.071], ["Nb", 14.769, -1.54, 10.898], ["Nb", 5.306, 1.021, 11.31], ["Nb", 13.52, 0.843, 11.172], ["Nb", 9.486, -1.571, 11.339], ["Nb", 4.026, 3.555, 11.263], ["Nb", 8.105, 0.983, 11.315], ["Nb", 6.493, -1.242, 12.535], ["Nb", 2.511, 1.253, 12.562], ["Nb", 13.231, -3.627, 12.745], ["Nb", 11.993, -1.199, 12.671], ["Nb", 10.62, 1.113, 12.687], ["Nb", 3.743, -1.315, 12.872], ["Nb", 7.721, 1.054, 13.839], ["Nb", 3.787, 3.43, 13.862], ["Nb", 9.195, -1.317, 14.073], ["Nb", 10.586, -3.637, 14.123], ["Nb", 5.016, 0.877, 14.434], ["Nb", 14.56, -1.344, 14.356], ["Nb", 6.388, -1.59, 15.122], ["Nb", 2.378, 0.824, 15.205], ["Nb", 10.593, 0.75, 15.406], ["Nb", 11.999, -1.638, 15.581], ["Nb", 6.347, 3.06, 15.864], ["Nb", 13.228, -4.059, 15.966], ["Nb", 7.768, 0.532, 16.439], ["Nb", 3.705, 2.971, 16.602], ["Nb", 9.264, -1.92, 16.738], ["Nb", 13.354, 0.438, 17.001], ["Nb", 5.013, 0.437, 17.255], ["Nb", 14.594, -1.951, 17.456], ["Nb", 6.446, -2.099, 17.753], ["Nb", 2.367, 0.328, 18.039], ["Nb", 10.625, 0.204, 18.088], ["Nb", 12.001, -2.214, 18.438], ["Nb", 6.388, 2.561, 18.624], ["Nb", 7.82, 0.035, 19.089], ["Nb", 13.255, -4.616, 18.943], ["Nb", 3.73, 2.439, 19.479], ["Nb", 9.273, -2.43, 19.465], ["Nb", 5.071, -0.091, 19.994], ["Nb", 13.328, -0.089, 19.893], ["Nb", 9.195, 2.161, 20.442], ["Nb", 14.606, -2.527, 20.397], ["Nb", 10.61, -0.305, 20.849], ["Nb", 2.413, -0.242, 20.897], ["Nb", 11.954, -2.746, 21.324], ["Nb", 6.463, 2.013, 21.364], ["Nb", 2.473, 4.327, 21.823], ["Nb", 7.868, -0.49, 21.808], ["Nb", 3.795, 1.843, 22.302], ["Nb", 9.25, -2.956, 22.25], ["Nb", 5.154, -0.66, 22.749], ["Nb", 13.289, -0.646, 22.742], ["Nb", 9.23, 1.617, 23.2], ["Nb", 1.129, 1.645, 23.238], ["Nb", 10.592, -0.853, 23.664], ["Nb", 2.471, -0.844, 23.703], ["Nb", 11.929, -3.324, 24.172], ["Nb", 6.527, 1.434, 24.163], ["Nb", 2.492, 3.723, 24.651], ["Nb", 7.896, -1.05, 24.612], ["Nb", 3.841, 1.242, 25.105], ["Nb", 11.94, 1.25, 25.086]], "upper_crystal": {"fills_the_heights_above_A": 25.323, "vectors_A": [[2.6972, 4.7681, 0.0], [-5.3945, 4.7681, 0.0], [1.3486, -2.4794, 0.4672]], "atoms_A": [["Nb", 13.291, -4.654, 19.016]]}}, "notes_on_the_results": {"doubts": ["The bicrystal in which it was searched was distorted even in its grains' middles, so thicker grains may have another form.", "An atom moved by 0.3 Å in the last relaxation, so this form differs from the bicrystal's.", "In the transmission's longer slab r²SCAN leaves a force of 0.12 eV/Å on a relaxed atom."]}, "run_times": ["r²SCAN relaxation between two leads, in our DFT code (166 atoms): 1,881 s on 32 vCPUs (AMD EPYC 9755).", "r²SCAN transmission in our DFT code (234 atoms): 201 s on one H100.", "PBEsol transmission in our DFT code (234 atoms): 191 s on one H100.", "LAK transmission in our DFT code (234 atoms): 317 s on one H100."]}